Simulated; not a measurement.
{"formula": "GeNb2O6", "space_group": "Cc", "property": "piezoelectric response", "method": {"name": "r²SCAN, from the Berry phases and stresses of strained cells, the Born charges and the vibrations at Γ, at 0 K", "program": "dft", "known_error": "In our tests of r²SCAN on three crystals like wurtzite, d₃₃ was 2 to 20% from the measured one, and a soft crystal's coefficients, or those whose electrons' and atoms' parts largely cancel, can be much further off."}, "notes": ["The coefficients are the independent ones of one domain, in Voigt's notation, with x along a and y in the plane of a and b. e is for a held strain, and d for a free crystal.", "The remaining notes are on the crystal's structure and ground state.", "The gap in r²SCAN is typically 20 to 30% too narrow, by our tests."], "structure": {"cell": {"a": 16.862, "b": 4.876, "c": 5.574, "beta": 89.99}, "sites": [["Ge", "4a", 0, 0.1895, 0], ["Nb", "4a", 0.1627, 0.2457, 0.3805], ["Nb", "4a", 0.3255, 0.2567, 0.0232], ["O", "4a", 0.0599, 0.077, 0.2946], ["O", "4a", 0.1321, 0.4588, 0.6309], ["O", "4a", 0.2083, 0.0612, 0.0457], ["O", "4a", 0.2713, 0.4371, 0.3423], ["O", "4a", 0.3483, 0.0415, 0.7598], ["O", "4a", 0.4213, 0.4253, 0.0756]], "relaxed_in": "r²SCAN", "starting_structure": "a guess, made by putting other elements into another crystal's structure, and relaxing or resizing it with learned potentials"}, "values": {"largest_longitudinal_e_C_per_m2": 1.4, "largest_longitudinal_d_pC_per_N": 6.5, "largest_shear_d_pC_per_N": 12.0, "size_of_hydrostatic_d_pC_per_N": 6.8, "largest_longitudinal_g_mV_m_per_N": 17.7, "largest_thickness_coupling_k2_percent": 2.5, "largest_shear_thickness_coupling_k2_percent": 2.6, "largest_clamped_film_e31f_C_per_m2": 0.82, "largest_harvesting_figure_GPa": 2.2, "e_C_per_m2": {"e11": 1.03, "e12": 0.62, "e13": 0.53, "e15": 0.28, "e24": 0.97, "e26": 0.04, "e31": 0.61, "e32": 0.32, "e33": 0.33, "e35": 0.33}, "d_pC_per_N": {"d11": 4.4, "d12": 0.9, "d13": 0.7, "d15": 3.6, "d24": 11.9, "d26": -1.4, "d31": 2.6, "d32": 0.2, "d33": 0.4, "d35": 5.3}, "elastic_constants_GPa": {"C11": 195, "C12": 79.2, "C13": 57.4, "C22": 199, "C23": 83.4, "C33": 188, "C44": 82.4, "C55": 53.5, "C66": 57.5, "C15": 14.0, "C25": 8.5, "C35": 19.3, "C46": 9.8}}, "ground_state": {"method": "r²SCAN", "program": "dft", "energy_above_hull_meV_per_atom": 17, "magnetic_order": "none"}, "notes_on_the_results": {"notes": ["The longitudinal e is largest in size along (x, y, z) = (0.86, 0.00, 0.52), at +1.40 C/m². Of that, −0.10 comes from the electrons with the atoms held, and +1.50 from the atoms' shifts, to which the vibration at 158 cm⁻¹ (55% O, 28% Ge and 17% Nb, by kinetic energy) gives +1.11.", "A plate's most nearly longitudinal thickness vibration has a coupling k² of up to 2.5%, with the plate's normal along (x, y, z) = (0.93, 0.00, 0.37). Along it, the static permittivity with the cell held is 39.4, and the stiffness against stretching is 208 GPa. A shear thickness vibration's k² is up to 2.6%, with the normal along b. Its motion is along (x, y, z) = (0.31, 0.00, 0.95), with an e of 0.93 C/m² in size and a stiffness at zero field of 85.7 GPa. The static permittivity along that normal is 43.2.", "In a film that its substrate holds in the plane, the transverse coefficient e₃₁,f, which is the charge on its faces for a stretch in the plane, is up to 0.82 C/m² in size, with the film's normal along (x, y, z) = (−0.31, 0.76, 0.57). With that normal, e₃₁,f is −0.82 C/m² for a stretch along (x, y, z) = (−0.14, −0.63, 0.77), against −0.05 for one across that. Of the −0.82, +0.02 comes from the electrons with the atoms held, and −0.84 from the atoms' shifts, to which the vibration at 217 cm⁻¹ (37% O, 34% Ge and 29% Nb, by kinetic energy) gives −0.42. The harvesting figure e₃₁,f²/ε is up to 2.2 GPa, with the normal along (x, y, z) = (−0.49, 0.68, 0.54), where e₃₁,f is 0.79 C/m² in size and the film's relative permittivity is 31.8.", "In size, the largest longitudinal d is 6.5 pC/N, along (x, y, z) = (0.86, 0.00, 0.52). The largest voltage coefficient g of a plate with electrodes on its faces, which is d over the free crystal's permittivity, both along its normal, is 17.7 mV m/N, along (x, y, z) = (0.96, 0.00, 0.28). The largest shear coefficient of any cut is 12.0 pC/N in size, with the field along b, and the shear in a plane that contains the field. The hydrostatic coefficient, which is the polarisation that an equal pressure on all sides gives, is 6.8 pC/N in size."]}, "run_times": {"this_property": ["r²SCAN DFPT Γ-point phonons, permittivity and Born charges with their ground state (18 atoms, 72 k-points, further k-points of its own for the field's response): 89 s on 16 vCPUs (AMD EPYC).", "r²SCAN single point with Berry-phase polarisation, 5 runs (18 atoms, 5×5×5 k-mesh): 76 to 80 s each on 4 vCPUs (AMD EPYC), summing to 6.5 min.", "r²SCAN single point with Berry-phase polarisation, 4 runs (18 atoms, 5×5×5 k-mesh): 36 to 49 s each on 16 vCPUs (AMD EPYC), summing to 2.8 min.", "Together these used 94 vCPU-minutes."]}}